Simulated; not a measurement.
{"formula": "K3Pd2H4", "space_group": "Cmcm", "property": "electric field gradients and quadrupole couplings", "method": {"name": "r²SCAN", "program": "our DFT code", "known_error": "In our tests on 74 crystals, 83 quadrupole couplings of various elements lay typically 10% from the measured ones, and within 25% four times in five, though small ones can be far off."}, "notes": ["The gradients are for atoms at rest. Vzz is the tensor's principal value of largest size. A coupling is the size of eQVzz/h, for the isotope's tabulated quadrupole moment Q (Stone, IAEA, INDC(NDS)-0833, 2021). A site's number counts its element's sites in the structure's order.", "Our tests had no ²H."], "caution": "Some of these results are doubtful; see the notes after them.", "structure": {"cell": {"a": 6.081, "b": 9.57, "c": 11.116}, "sites": [["K", "4c", 0, 0.3033, 0.25], ["K", "8f", 0, 0.3323, 0.5829], ["Pd", "4a", 0, 0, 0], ["Pd", "4c", 0, 0.9714, 0.25], ["H", "16h", 0.1838, 0.0315, 0.623]], "relaxed_in": "r²SCAN", "starting_structure": "a calculated one from the Open Quantum Materials Database"}, "values": {"sites": {"K1": {"Vzz_1e21_V_per_m2": 2.68, "asymmetry": 0.27, "Vzz_axis": "along c", "isotope": "39K", "quadrupole_coupling_size_MHz": 3.9, "highest_NQR_line_MHz": 1.98}, "K2": {"Vzz_1e21_V_per_m2": 2.97, "asymmetry": 0.36, "Vzz_axis": "along c", "isotope": "39K", "quadrupole_coupling_size_MHz": 4.32, "highest_NQR_line_MHz": 2.21}, "Pd1": {"Vzz_1e21_V_per_m2": 14.4, "asymmetry": 0.31, "isotope": "105Pd", "quadrupole_coupling_size_MHz": 230, "highest_NQR_line_MHz": 67.6}, "Pd2": {"Vzz_1e21_V_per_m2": 15.1, "asymmetry": 0.32, "isotope": "105Pd", "quadrupole_coupling_size_MHz": 240, "highest_NQR_line_MHz": 70.7}, "H": {"Vzz_1e21_V_per_m2": -0.47, "asymmetry": 0.14, "isotope": "2H", "quadrupole_coupling_size_MHz": 0.032, "highest_NQR_line_MHz": 0.025}}}, "ground_state": {"method": "r²SCAN", "program": "our DFT code", "energy_above_hull_meV_per_atom": 45, "magnetic_order": "none"}, "notes_on_the_results": {"notes": ["The gradient at Pd1 and Pd2 is what is left of large parts that cancel. In our repeats of gradients over 0.3 × 10²¹ V/m² that passed our other checks, our DFT code's and VASP's sizes differed by over a quarter at 3 of 36 sites of Pd and 12 of 55 of Pt.", "At Pd1, Pd2 and H, a coarser mesh of k-points may change the gradient by up to a quarter, or by 0.04 × 10²¹ V/m² where it is small."]}, "run_times": {"this_property": ["Our DFT code, r²SCAN single point with electric field gradients, 2 runs (18 atoms): 11 s (288 k-points) and 18 s (576 k-points) on 16 vCPUs (Intel Xeon)."]}}